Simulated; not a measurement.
{"formula": "YCuAuIn", "space_group": "F-43m", "property": "plasma frequency and Fermi velocity", "method": {"name": "r²SCAN", "program": "The DFT code and BoltzTraP2 26.3.1", "known_error": "In our tests on 28 metals, its plasma frequencies missed the measured ones by 13% in the median and were mostly too high, most of all in the magnets Fe and FeSn, at 1.7 and 2.6 times the measured."}, "notes": ["BoltzTraP2 interpolated the bands from 220 irreducible k-points. The sums over the Fermi surface are at 300 K, without spin–orbit coupling. The plasma frequency is Drude's, unscreened. All electrons are taken to have one mean free path λ, which isn't calculated. Correlations that make electrons heavier are left out."], "structure": {"cell": {"a": 6.792}, "sites": [["Y", "4a", 0, 0, 0], ["Cu", "4c", 0.25, 0.25, 0.25], ["Au", "4d", 0.75, 0.75, 0.75], ["In", "4b", 0.5, 0.5, 0.5]], "relaxed_in": "r²SCAN", "starting_structure": "a calculated one from the Open Quantum Materials Database"}, "values": {"plasma_frequency_eV": 5.39, "rms_fermi_velocity_1e5_m_per_s": 7.93, "resistivity_times_mean_free_path_1e-16_ohm_m2": 14.0}, "ground_state": {"method": "r²SCAN", "program": "dft", "energy_above_hull_meV_per_atom": 98, "magnetic_order": "none"}, "notes_on_the_results": {"notes": ["On their own k-mesh, these sums have 0.35 states per eV and atom at the Fermi level."]}, "run_times": {"this_property": ["r²SCAN single point with band energies, 5 runs (4 atoms, 8×8×8 k-mesh): from 9 s (bands at 45 k-points) to 27 s (bands at 320 k-points) on 4 vCPUs (AMD EPYC), summing to 81 s.", "BoltzTraP2, band interpolation and Boltzmann transport, 3 runs (4 atoms, 4 bands): from 10 s (45 irreducible k-points) to 13 s (220 irreducible k-points) on 4 vCPUs (AMD EPYC), summing to 33 s.", "Together these used 7.6 vCPU-minutes."]}}